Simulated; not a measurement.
{"formula": "DyNi2Ge2", "space_group": "I4/mmm", "property": "surface energy and work function", "of": {"face": "(1 0 3)", "termination": "Ni, with Ge at 0.35 Å beneath it as cut"}, "method": {"name": "r²SCAN on a slab", "program": "our DFT code", "known_error": "In our r²SCAN tests, work functions were 0.2 eV too low on average and up to 0.7 (37 faces of 16 crystals), and five elements' mean surface energies within 21% of measurement; compounds' are untested."}, "notes": ["The slab has no spin, so any moment that Ni would take up at the face is left out.", "The surface stress is rough: in our test on one face of a metal, it went from 0.8 to 1.9 N/m with the mesh and the thickness.", "The slab is bare and stoichiometric. A learned potential (PET-OMat) chose its cut and starting positions, from which r²SCAN relaxed it. A reconstruction may have been missed, and no other thickness was tried.", "The remaining notes are on the crystal's structure and ground state.", "Dy is calculated as trivalent, with its 4f electrons held in the core, so their moment and levels are left out. Its PAW file is pslibrary's, regenerated with an added f projector that was set by agreement with VASP."], "structure": {"cell": {"a": 4.035, "c": 9.709}, "sites": [["Dy", "2a", 0, 0, 0], ["Ni", "4d", 0, 0.5, 0.25], ["Ge", "4e", 0, 0, 0.3707]], "relaxed_in": "r²SCAN", "starting_structure": "a calculated one from the Materials Project", "slab": {"atoms": 30, "thickness_A": 15.1, "surface_cell": {"a": 4.04, "b": 8.02, "gamma": 104.6}}}, "values": {"surface_energy_J_per_m2": 1.22, "work_function_eV": 4.24, "tensile_surface_stress_averaged_over_directions_N_per_m": 1.1, "outer_atoms_move_out_from_slab_middle_A": {"Ni": -0.45}}, "ground_state": {"method": "r²SCAN", "program": "our DFT code", "energy_above_hull_meV_per_atom": 0, "magnetic_order_without_4f_moments": "none"}, "notes_on_the_results": {"notes": ["The cut breaks 19.2 Dy–Ni (3.16 Å), 12.8 Dy–Ge (3.12 Å), 6.4 Ni–Ge (2.33 Å), 6.4 Ni–Ni (2.85 Å) and 3.2 Ge–Ge (2.51 Å) bonds per nm², for the two new faces together."]}, "run_times": {"this_property": ["The learned potential PET-OMat, first guess at the structure, which DFT may not use (5 atoms): 11 s on 4 vCPUs (AMD EPYC).", "The learned potential PET-OMat, screening and relaxations of candidate slabs, 3 runs (at most 112 atoms): from 32 s (1 face) to 2.5 min (13 faces) on 16 vCPUs, summing to 3.6 min.", "Our DFT code, r²SCAN relaxation in a fixed cell, 4 runs (cell with vacuum): from 27 s (15 atoms, 81 k-points, 4 steps) to 84 s (30 atoms, 45 k-points, 5 steps) on 16 vCPUs (Intel Xeon), summing to 4.2 min.", "Our DFT code, r²SCAN single point, 4 runs: from 76 s (10 atoms, 1,512 k-points) to 2.9 min (40 atoms, 84 k-points, cell with vacuum) on 16 vCPUs (Intel Xeon), summing to 6.7 min.", "Our DFT code, r²SCAN single point, 4 runs: from 20 s (5 atoms, 14×14×14 k-mesh) to 1.8 min (15 atoms, 196 k-points, cell with vacuum) on 4 vCPUs (Intel Xeon), summing to 5.3 min.", "Together these used 4.2 vCPU-hours.", "These runs were for 4 cuts of its faces together."]}}